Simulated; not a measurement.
{"formula": "LiMn5Cl12", "space_group": "C2/m", "property": "Bader charges", "method": {"name": "r²SCAN+U+rVV10 (U = 1.7 eV on Mn), with Bader's analysis of the density", "program": "our DFT code", "known_error": "In our tests on over 100 crystals, our DFT code's and VASP's mean charges of an element differed by 0.01 e in the median, and by about 0.3 e at most, in perchlorates, where our DFT code's match a calculation with all the electrons."}, "notes": ["Sites are numbered by element in the order of the structure's list, and are given only where an element's atoms differ by 0.05 e or more.", "A Bader charge is not an oxidation state: in a salt it's usually smaller, and in an alloy it also counts how the atoms share the space.", "Our own script averages the atoms' charges, and gives any maximum of the density on a bond between two like atoms of a non-metal or metalloid to those atoms.", "The remaining notes are on the crystal's structure and ground state.", "In our tests on five chlorides and bromides, the gap in r²SCAN with a U was up to 1.5 eV too narrow.", "r²SCAN+U+rVV10 can choose the wrong magnetic order, or give one to a crystal that really has none."], "caution": "The crystal's structure or ground state is in some doubt; see the notes after the results.", "values": {"mean_charges_e": {"Li": 0.91, "Mn": 1.48, "Cl": -0.69}, "charges_of_unlike_sites_e": {"Mn1": 1.45, "Mn2": 1.53, "Mn3": 1.45, "Cl1": -0.72, "Cl2": -0.68, "Cl3": -0.72, "Cl4": -0.66}, "mean_basin_volumes_Å3": {"Li": 3.7, "Mn": 10.8, "Cl": 28.6}}, "structure": {"cell": {"a": 6.29, "b": 11.016, "c": 11.766, "beta": 80.36}, "sites": [["Li", "2a", 0, 0, 0], ["Mn", "2d", 0, 0.5, 0.5], ["Mn", "4g", 0, 0.3355, 0], ["Mn", "4h", 0, 0.1665, 0.5], ["Cl", "4i", 0.1279, 0, 0.6218], ["Cl", "4i", 0.3028, 0, 0.1188], ["Cl", "8j", 0.1281, 0.3333, 0.6212], ["Cl", "8j", 0.2162, 0.1716, 0.8838]], "relaxed_in": "r²SCAN+U+rVV10 (U = 1.7 eV on Mn)", "starting_structure": "a guess, made by putting other elements into another crystal's structure, and relaxing or resizing it with learned potentials"}, "ground_state": {"method": "r²SCAN+U+rVV10", "program": "our DFT code", "energy_above_hull_meV_per_atom": 9, "magnetic_order": "ferromagnetic", "kind_of_order_is_decided_in_this_method": false}, "notes_on_the_results": {"notes": ["The remaining notes are on the crystal's structure and ground state.", "The magnetic order is undecided, since the lowest states are too close to rank with confidence.", "A distortion to a lower symmetry strains the crystal by up to 1.4% and shifts atoms by up to 0.06 Å, which is averaged out in the structure that is given."]}, "run_times": {"this_property": ["Our DFT code, r²SCAN+U+rVV10 single point with Bader charges (36 atoms, 120 k-points, spin-polarised): 11 min on 16 vCPUs (Intel Xeon)."]}}